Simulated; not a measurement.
{"formula": "Tl3Ce2USe6", "space_group": "C2/m", "property": "magnetic ground state among collinear orders", "method": {"name": "r²SCAN+rVV10", "program": "dft", "known_error": "On compounds of Ce, Yb and the actinides in our tests, it told rightly whether a magnet has a net moment or is an antiferromagnet in 29 of 41, and gave moments to 30 of 43 that have no magnetic order. Its competing phases and elements may have used any of our builds. Put on one zero, their energies agreed within 0.13 meV per atom in nine of ten, but about one magnetic run in fifty ended in another state."}, "notes": ["The moments are spins alone, and a site's is that within a sphere whose radius is about 0.4 of its atom's shortest bond.", "The values with spin–orbit coupling rest on a further run, with no atom moved and the spins started along c. All the others leave it out. A small change in Ce's spin doesn't show that the coupling matters little.", "r²SCAN leaves the 4f electron of trivalent Ce at the Fermi level, which can make an insulator a metal. A partly filled 4f shell has several states in r²SCAN, and a calculation can end in one that is up to 0.1 eV per atom above the lowest.", "A partly filled 5f shell has several states in r²SCAN, and a calculation can end in one that is up to 0.1 eV per atom above the lowest, with another gap and another ranking of the magnetic orders.", "The moments on uranium are the spins alone, without the orbital moment, which opposes the spin and is usually as large or larger. The real moments on uranium, and their order, may be quite different, or they may vanish.", "r²SCAN puts the filled 5f levels of uranium too high and the empty ones too low, so the real gap may be much wider than r²SCAN's.", "With spin–orbit coupling a gap in r²SCAN+rVV10 is usually too narrow, so it needn't be nearer the real one than the gap without.", "The moment on Ce is the spin alone, without the orbital moment, which opposes the spin and is usually larger."], "caution": "Some of these results are doubtful; see the notes after them.", "values": {"magnetic_order": "antiferromagnetic", "kind_of_order_is_decided_in_this_method": false, "net_moment_μB_per_formula_unit": 0.0, "site_moments_μB": {"Ce": [1.05, -1.05], "U": [2.6, -2.6]}, "with_spin_orbit": {"sizes_of_spin_moments_μB": {"Ce": 1.04, "U": 2.45}}, "without_it_on_the_same_k_points": {"sizes_of_spin_moments_μB": {"Ce": 1.05, "U": 2.6}}, "list_of_orders": [{"order": "the ground state's order (spins opposed in none of the U–U pairs at 7.43 Å, none at 7.45 Å, all of the Ce–Ce pairs at 8.06 Å and none of the Ce–U pairs at 4.30 Å)", "energy_meV_per_magnetic_atom": -40}, {"order": "spins opposed in none of the U–U pairs at 7.43 Å, all at 7.45 Å, all of the Ce–Ce pairs at 8.06 Å and 1/3 of the Ce–U pairs at 4.30 Å", "energy_meV_per_magnetic_atom": -36}, {"order": "spins opposed in all of the U–U pairs at 7.43 Å, half at 7.45 Å, all of the Ce–Ce pairs at 8.06 Å and 1/3 of the Ce–U pairs at 4.30 Å", "energy_meV_per_magnetic_atom": -35}, {"order": "Ce opposed to U (spins opposed in none of the U–U pairs at 7.43 Å, none at 7.45 Å, none of the Ce–Ce pairs at 8.06 Å and all of the Ce–U pairs at 4.30 Å)", "energy_meV_per_magnetic_atom": -27}, {"order": "parallel spins", "energy_meV_per_magnetic_atom": 0}]}, "structure": {"cell": {"a": 7.455, "b": 12.909, "c": 8.052, "beta": 107.97}, "sites": [["Tl", "2a", 0, 0, 0], ["Tl", "4g", 0, 0.3326, 0], ["Ce", "4h", 0, 0.1666, 0.5], ["U", "2d", 0, 0.5, 0.5], ["Se", "4i", 0.242, 0, 0.7136], ["Se", "8j", 0.2353, 0.3354, 0.7121]], "relaxed_in": "r²SCAN+rVV10", "starting_structure": "a calculated one from the Alexandria database"}, "ground_state": {"method": "r²SCAN+rVV10", "program": "dft", "energy_above_hull_meV_per_atom": 4}, "notes_on_the_results": {"notes": ["By their coarse meshes of k-points, the list's energies can be several meV off.", "The magnetic order is undecided, since the states that were compared may fill their orbitals differently. The values are for the one that ends lowest. U spins are parallel out to 7.45 Å, and opposed in all of the U–U pairs at 8.05 Å and in all at 9.13 Å. Ce spins are parallel out to 7.45 Å, and opposed in all of the Ce–Ce pairs at 8.05 Å and in none at 8.61 Å. The spins form alternating (001) layers, 7.7 Å apart.", "This is the lowest state found from 14 collinear starts. The list's distances and energies, per Ce or U atom, are from rougher runs with fewer k-points, on the structure relaxed from parallel spins. With the two compared states relaxed and with the full k-points, this state lies 40 meV per Ce or U atom below parallel spins. The list leaves out further states, from −35 up.", "Started afresh as the opposed orders were, parallel spins lie at −40 meV per Ce or U atom too, with another filling of the orbitals. So the differences from parallel spins in the list aren't couplings of the spins, and the order is in doubt.", "The ground state's band edges weren't searched for again with spin–orbit coupling, so its gap with that may be too wide."]}}